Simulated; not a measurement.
{"formula": "CdMn7O12", "space_group": "Im-3", "property": "magnetic ground state among collinear orders", "method": {"name": "r²SCAN+U (U = 1.7 eV on Mn)", "program": "dft", "known_error": "On oxides and halides with a U in our tests, it told rightly whether a magnet has a net moment or is an antiferromagnet in 158 of 184, missed measured ordered moments by 0.3 μB on average, and gave an order to 10 of 11 that really have none. Its competing phases and elements may have used any of our builds. Put on one zero, their energies agreed within 0.13 meV per atom in nine of ten, but about one magnetic run in fifty ended in another state."}, "notes": ["The moments are spins alone, and a site's is that within a sphere whose radius is about 0.4 of its atom's shortest bond.", "A label such as Mn2 counts that element's sites, in the structure's order.", "The polarisation is averaged over about 0.1 eV."], "caution": "Some of these results are doubtful; see the notes after them.", "values": {"magnetic_order": "ferromagnetic", "kind_of_order_is_decided_in_this_method": false, "net_moment_μB_per_formula_unit": 27.0, "magnetisation_T": 1.56, "site_moments_μB": {"Mn2": 3.34, "Mn1": 3.44, "O": -0.04}, "spin_polarisation_at_fermi_level_percent": 100, "whole_band_gap_of_the_insulating_spin_eV": 3.43, "list_of_orders": [{"order": "parallel spins", "energy_meV_per_magnetic_atom": 0}, {"order": "spins opposed in 1/3 of the Mn1–Mn2 pairs at 3.20 Å and none of the Mn2–Mn2 pairs at 3.69 Å", "energy_meV_per_magnetic_atom": 23}, {"order": "spins opposed in 1/4 of the Mn1–Mn2 pairs at 3.20 Å and 1/3 of the Mn2–Mn2 pairs at 3.69 Å", "energy_meV_per_magnetic_atom": 65}, {"order": "spins opposed in all of the Mn1–Mn2 pairs at 3.20 Å and none of the Mn2–Mn2 pairs at 3.69 Å", "energy_meV_per_magnetic_atom": 84}]}, "structure": {"cell": {"a": 7.386}, "sites": [["Cd", "2a", 0, 0, 0], ["Mn", "6b", 0, 0.5, 0.5], ["Mn", "8c", 0.25, 0.25, 0.25], ["O", "24g", 0, 0.1786, 0.3097]], "relaxed_in": "r²SCAN+U (U = 1.7 eV on Mn)", "starting_structure": "a calculated one from the Materials Project"}, "ground_state": {"method": "r²SCAN+U", "program": "dft", "energy_above_hull_meV_per_atom": 30}, "notes_on_the_results": {"notes": ["By their coarse meshes of k-points, the list's energies can be several meV off.", "The crystal's relaxation began in space group R-3 with 20 atoms in the primitive cell, and ended within 0.03 Å of the higher symmetry of space group Im-3.", "This is the lowest state found from nine collinear starts. The list's distances and energies, per Mn, are from rougher runs with fewer k-points, on the structure relaxed from parallel spins. The list leaves out further states, from +80 up.", "The Mn ions lie on a symmetry axis and, by a rough count from the net moment, may have their d level partly filled, and no run started from a Jahn–Teller distortion that alternates from ion to ion. So r²SCAN+U could have missed a gap that needs such a distortion, or an order of the orbitals or charges.", "The electrons with a U may settle in several states, and this is the lowest that a search found in this cell.", "The ground state's Fermi level lies about 1.0 eV above a gap of about 0.4 eV, with 3 electrons between them for every 20 atoms. It is a half-metal, with its gap in the minority spin.", "The crystal comes out as a metal with its U, which suits insulators: a U favours moments, and an order of charges or orbitals that would open a gap can be missed."]}}